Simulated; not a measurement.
{"film": "amorphous Al₂SiO₅", "guest": "Rb", "charge": "+1", "method": "Plane-wave PAW DFT in our DFT code, at Γ, in fixed periodic cells with one added atom of the guest. Many starts were proposed by a learned potential, and r²SCAN found every structure here, with a cutoff of 330 eV, coarse grids and a held total spin. Energies are single points at those structures, with a free spin and the program's search for lower electronic states, in r²SCAN, r²SCAN+rVV10 and PBEsol at 570 eV, and in HSE06 and DD-PBE0 at 510 eV. (The cutoffs are smooth, and the program's warnings quote their upper ends, 10% higher.) Another method may prefer another site, spin or path than r²SCAN's. DD-PBE0 is PBE0 with 1/ε∞ of exact exchange, here 0.39. A full shell with a wide gap was tested for a magnetic state only in r²SCAN. There is no spin–orbit coupling, and no thermal or zero-point term. A cell's highest filled and lowest empty Kohn–Sham levels are given where they lie at the guest, shifted for its images, which can put them outside the gap.", "cells": "The film is modelled by 6 periodic cells, with no surface, which were chosen from 8 for a low energy, a wide gap and few dangling bonds. First the learned potential PET-MAD-S 1.6 quenched them from the melt at a median rate of about 70 K/ps, with springs to keep hot anions from pairing. r²SCAN, in an earlier build of our DFT code, then aged each by keeping whichever of over 100 local disturbances lowered it, and r²SCAN+rVV10 relaxed it to zero stress. This record uses 2 of them.", "check_against_measurements": "This film and charge haven't been checked. In the method's main check, which it missed, singly charged ions' barriers in SiO₂ and As₂Se₃ were about a quarter too low. Six looser comparisons were from 56% too low to 31% too high, and four disputed or doubtful measurements were missed by factors of 2 to 9.", "known_errors": "Cells' barriers scatter by a median 21% of their mean. A missed chain leaves a barrier too high, and a missed site too low. Searched twice as hard from another seed, 11 barriers under 2.8 eV moved by a mean of 7% (37% at worst). Higher ones are usually too high: 11 moved by a mean of 12% (39% at worst), mostly downwards. The RPA, at r²SCAN's structures, differed from 113 full shells' barriers by a mean of 4%, and VASP's r²SCAN from 14 barriers by 1%. In cells four times as large, 9 barriers at charge +1 moved by a mean of 1.4%, and 3 other saddles weren't found again. Real films have rarer and deeper traps, and other defects, than a few small cells do.", "film_alone": {"atoms_in_a_cell": {"Al": 28, "O": 70, "Si": 14}, "density_g_per_cm3": 2.85, "r²SCAN_permittivity_at_Γ_as_a_median_of_three_cells": {"static": 6.53, "optical": 2.55}, "gap_at_Γ_eV": {"r²SCAN": 4.64, "r²SCAN+rVV10": 4.55, "PBEsol": 3.92, "HSE06": 5.75, "DD-PBE0": 7.94}}, "definitions": "A cell's barrier is the highest top on the lowest chain of hops found that takes the guest from its lowest site to a site at least 10 Å away, and counts from the lowest site. The search, in r²SCAN, pulled the guest from the low sites in many directions, ran elastic bands between some of them, converged the saddles that mattered, and relaxed to both sides of each. The other methods were run only at the first site and r²SCAN's one or two highest tops, so they can miss their own highest. It's that atom's own barrier, with no field and no other defect. The charge is the whole cell's, and the barrier has no correction for its images. The film's strain energy is that of its atoms as they stand, with the guest taken away, over the untouched film. Its lasting change compares the last site with the first, each emptied and relaxed. Two of the film's atoms count as bonded up to 0.33 Å over their covalent radii's sum, unless both are Si, Ge, B or P and they share two or more N, O or C neighbours. A bond is listed as broken or made only if their distance also changes by over 0.5 Å, and a metal's contacts with metals, Si or Ge aren't listed.", "this_charge's_mean_energy_over_the_stablest_at_mid-gap_eV": {"r²SCAN": 0.0, "HSE06": 0.0}, "mean_barrier_eV": {"r²SCAN": 3.3, "r²SCAN+rVV10": 3.3, "PBEsol": 2.95, "HSE06": 3.21, "DD-PBE0": 3.18}, "methods_spread_percent_of_r²SCAN's": 11, "methods_agree_on_the_cells'_order": true, "rates": {"about": "log₁₀ of the rate a second of such a move, from each method's mean barrier, with an assumed prefactor of 10¹³ a second, no field, and the film and the charge unchanged. An error of 0.2 eV is 1.5 powers of ten at 400 °C.", "100 °C": {"r²SCAN": -31.6, "r²SCAN+rVV10": -31.6, "PBEsol": -26.8, "HSE06": -30.4, "DD-PBE0": -29.9, "r²SCAN's_slowest_and_fastest_cells": [-32.4, -30.9]}, "400 °C": {"r²SCAN": -11.7, "r²SCAN+rVV10": -11.7, "PBEsol": -9.1, "HSE06": -11.0, "DD-PBE0": -10.8, "r²SCAN's_slowest_and_fastest_cells": [-12.2, -11.3]}}, "by_cell": {"cell 1": {"search": "12 paths that a learned potential proposed, 163 pulls and 13 bands met 60 sites and 38 converged saddles, in 9,842 force calls, of which the last 4,823 gained little or nothing.", "barrier_eV": {"r²SCAN": 3.25, "r²SCAN+rVV10": 3.25, "PBEsol": 2.97, "HSE06": 3.15, "DD-PBE0": 3.07}, "r²SCAN": {"lowest_site": {"film's_bonds_changed": "none", "neighbours_Å": "O 2.55, O 2.64, O 2.65, O 2.71, O 2.73, O 2.87, O 3.06", "guest's_Bader_charge_e": 0.87, "cell's_moment_μB": 0, "film's_strain_energy_eV": 0.55, "atoms_within_3.6_Å_of_the_guest_xyz": "O 0.50 -2.00 -1.51; O 0.27 -0.88 2.47; O -0.83 2.51 0.17; O 2.44 1.02 -0.56; O -2.22 0.14 1.57; O -1.70 -0.75 -2.19; O 2.25 0.65 1.97; Si -0.45 -1.61 -2.75; Si 2.78 1.70 0.85; Si 1.19 0.33 3.14; Al -2.80 -1.49 1.37; Si 0.51 3.50 0.18; Si -1.86 2.87 -1.04; O 1.74 2.96 1.05"}, "highest_top": {"distance_from_the_lowest_site_Å": 2.8, "film's_bonds_changed_since_then": {"broken": {"Al–O": 1}, "made": {"Al–O": 2}}, "neighbours_Å": "O 2.50, O 2.58, O 2.58, O 2.71, O 2.77, O 2.84, O 2.95", "guest's_Bader_charge_e": 0.84, "cell's_moment_μB": 0, "film's_strain_energy_eV": 2.32, "atoms_within_3.6_Å_of_the_guest_xyz": "O -0.09 0.36 -2.47; O -2.01 0.23 1.59; O 0.74 -0.83 2.33; O -1.82 -2.01 0.01; O 2.31 0.70 -1.34; Si 1.14 1.44 -2.14; O 2.51 -1.29 0.31; Si 1.64 -1.86 1.55; O 0.52 2.64 -1.22; Si -2.79 -0.99 0.82; Al -0.50 0.13 3.10; O 0.69 -2.99 0.81; O -0.68 1.92 2.49; Si 3.21 -0.65 -1.00; Al -2.25 2.12 1.64; Si -1.55 0.81 -3.08"}, "hops": [{"top_eV": 3.25, "neighbours_at_the_top_Å": "O 2.50, O 2.58, O 2.58, O 2.71, O 2.77, O 2.84, O 2.95", "next_site_eV": 0.47, "neighbours_there_Å": "O 2.51, O 2.54, O 2.70, O 2.74, O 2.76, O 2.97, O 2.99, O 3.03, O 3.09, O 3.11", "guest_moves_Å": 5.1, "film's_largest_move_Å": 0.6}, {"top_eV": 2.38, "neighbours_at_the_top_Å": "O 2.45, O 2.58, O 2.60, O 2.68, O 2.79, O 2.88, O 2.92, O 3.04, O 3.23, O 3.41", "next_site_eV": 1.61, "neighbours_there_Å": "O 2.38, O 2.70, O 2.72, O 2.72, O 2.90, O 2.93, O 3.03, O 3.08, O 3.15", "guest_moves_Å": 6.0, "film's_largest_move_Å": 0.7, "lesser_sites_passed": 2}, {"top_eV": 2.7, "neighbours_at_the_top_Å": "O 2.39, O 2.62, O 2.71, O 2.77, O 2.91, Al 2.97, O 2.98, O 3.02, O 3.06, O 3.12, O 3.30, O 3.33", "next_site_eV": 2.32, "neighbours_there_Å": "O 2.38, O 2.67, O 2.68, O 2.85, O 2.88, O 2.90, Al 2.93, O 2.96, O 3.05, O 3.11, O 3.12, O 3.36", "guest_moves_Å": 0.3, "film's_largest_move_Å": 1.8, "lesser_sites_passed": 1}], "film's_bonds_changed_at_the_end": {"broken": {"Al–O": 5}, "made": {"Al–O": 6}}, "lasting_change_in_the_film_eV": 0.94}}, "cell 2": {"search": "5 paths that a learned potential proposed, 307 pulls (7 of them drawing together atoms of the film that had lost a bond) and 10 bands met 41 sites and 18 converged saddles, in 10,498 force calls, of which the last 7,309 gained little or nothing.", "barrier_eV": {"r²SCAN": 3.36, "r²SCAN+rVV10": 3.35, "PBEsol": 2.93, "HSE06": 3.28, "DD-PBE0": 3.3}, "r²SCAN": {"lowest_site": {"film's_bonds_changed": {"broken": {"Al–O": 1, "Si–O": 1}, "made": {"Si–O": 1}}, "neighbours_Å": "O 2.65, O 2.73, O 2.80, O 2.82, O 2.84, O 2.90, O 2.94, O 3.10, O 3.16, O 3.42, O 3.43", "guest's_Bader_charge_e": 0.86, "cell's_moment_μB": 0, "film's_strain_energy_eV": 0.52, "atoms_within_3.6_Å_of_the_guest_xyz": "O -2.23 -1.09 -0.92; O -0.01 -1.66 -2.16; O 0.26 -1.63 2.26; O 2.10 0.07 1.88; O 0.94 1.50 -2.22; O 1.43 2.38 0.84; O -1.21 2.43 1.12; Si 2.65 1.28 0.98; O 2.96 0.76 -0.51; O 1.12 -2.95 -0.06; Si 0.09 3.30 0.76; Si -3.36 -0.19 -0.31; Al -1.71 -1.41 -2.56; O -3.08 1.43 -0.40; Si 0.99 -2.82 -1.67; O -1.37 0.37 -3.13; O -3.18 -0.19 1.34; Si 1.83 -1.27 2.69; Al 0.15 -3.23 1.38"}, "highest_top": {"distance_from_the_lowest_site_Å": 7.4, "film's_bonds_changed_since_then": {"broken": {"Al–O": 1}, "made": {"Al–O": 2}}, "neighbours_Å": "O 2.48, O 2.52, O 2.54, O 2.57, O 2.65, O 2.79, O 2.99", "guest's_Bader_charge_e": 0.83, "cell's_moment_μB": 0, "film's_strain_energy_eV": 1.98, "atoms_within_3.6_Å_of_the_guest_xyz": "O -1.78 0.46 -1.66; O -1.55 -1.25 1.54; O 1.12 -1.43 1.78; O 1.16 1.31 1.88; O 0.72 0.07 -2.55; Si -0.58 1.14 -2.44; O 0.15 2.28 -1.60; O 2.95 0.38 -0.31; Si 1.79 -0.06 2.39; Si -0.35 -2.21 2.06; Al 2.51 0.05 -1.95; O -0.55 -2.35 -2.52; Al -3.07 -0.44 1.77"}, "hops": [{"top_eV": 1.76, "neighbours_at_the_top_Å": "O 2.46, O 2.62, O 2.69, O 2.70, O 2.72, Si 2.73, O 2.92, O 3.19, O 3.21, O 3.28", "next_site_eV": 0.78, "neighbours_there_Å": "O 2.51, O 2.60, O 2.68, O 2.79, O 2.86, O 2.92, O 2.93, O 3.08, O 3.11", "guest_moves_Å": 3.6, "film's_largest_move_Å": 0.9}, {"top_eV": 2.3, "neighbours_at_the_top_Å": "O 2.45, O 2.57, O 2.58, O 2.64, Al 2.75, O 2.81, O 3.20", "next_site_eV": 0.46, "neighbours_there_Å": "O 2.70, O 2.70, O 2.71, O 2.86, O 2.90, O 2.93, O 2.94, O 3.02, O 3.08, O 3.27", "guest_moves_Å": 4.9, "film's_largest_move_Å": 0.9}, {"top_eV": 3.36, "neighbours_at_the_top_Å": "O 2.48, O 2.52, O 2.54, O 2.57, O 2.65, O 2.79, O 2.99", "next_site_eV": 0.54, "neighbours_there_Å": "O 2.64, O 2.74, O 2.95, O 2.97, O 3.02, O 3.16, O 3.17, O 3.19", "guest_moves_Å": 5.4, "film's_largest_move_Å": 0.3}, {"top_eV": 2.87, "top_is": "a site with next to no barrier beside it", "neighbours_at_the_top_Å": "O 2.52, O 2.58, O 2.69, O 2.69, O 2.70, O 2.74, O 2.83, Al 2.85, O 2.87, Al 2.88, O 3.35", "next_site_eV": 2.87, "neighbours_there_Å": "O 2.52, O 2.58, O 2.69, O 2.69, O 2.70, O 2.74, O 2.83, Al 2.85, O 2.87, Al 2.88, O 3.35", "guest_moves_Å": 4.4, "film's_largest_move_Å": 0.6}], "film's_bonds_changed_at_the_end": {"broken": {"Al–O": 2}, "made": {"Al–O": 1}}, "lasting_change_in_the_film_eV": -0.11}}}, "doubts": ["Some of these results are doubtful; see the notes after them."], "notes_on_the_results": {"doubts": ["In cell 1 the guest leaves the film damaged, so a lower way probably exists, which may be a collective one."]}, "run_times": ["further relaxations at one charge, in r²SCAN at the searches' cutoff, in our DFT code, 2 runs (113 atoms): 51 to 53 s each on one H100.", "a stretch of the search for hops, in r²SCAN at the searches' cutoff, in our DFT code, 4 runs (113 atoms): 278 to 695 s each on one H100.", "searches for saddles and their ends with a learned potential, and not DFT, 4 runs (113 atoms): 249 to 459 s each on one shared H100.", "saddles from proposed paths, in r²SCAN at the searches' cutoff, in our DFT code, 2 runs (113 atoms): 42 to 196 s each on one H100.", "single points in r²SCAN, with the search for lower states, in our DFT code, 7 runs (112 to 113 atoms): 50 to 335 s each on 8 vCPUs (AMD EPYC 9755).", "single points in r²SCAN, then r²SCAN+rVV10, then PBEsol, with the search for lower states, in our DFT code, 4 runs (113 atoms): 61 to 91 s each on 8 vCPUs (AMD EPYC 9755).", "single points in HSE06, then DD-PBE0, with the search for lower states, in our DFT code, 4 runs (113 atoms): 13 to 15 s each on one H100.", "relaxations of the film with the guest taken out, in r²SCAN at the searches' cutoff, in our DFT code, 2 runs (112 atoms): 146 to 221 s each on 4 vCPUs (AMD EPYC 9755)."]}